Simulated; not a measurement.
{"material": "TiAl(101) on ZrO₂(100) (polar orthorhombic hafnia structure)", "family": "metal films on oxides and halides", "design": {"metal": "TiAl(101)", "substrate": "o-ZrO2(100)"}, "interface": "TiAl(101) on ZrO₂(100) (polar orthorhombic hafnia structure)", "metal_structure": "L1₀", "model": "A clean film on a clean face, at 0 K. It is strained to a common cell with at least six of its atoms to a layer, and never to a smaller one or a multiple of that, even where the two lattices match, so it usually meets the face at many different sites. The work of adhesion is the work to part them, or twice the metal's surface energy if that is less. The contact angle follows from it by the Young–Dupré equation.", "method": "r²SCAN+rVV10 with PAW at 450 eV, in the DFT code. The learned potential PET-MAD searched for the face's reconstruction and the film's placing, and DFT relaxed the lowest that it found, with the ceramic's lower half held and the film's outer layers rigid. There is no dipole correction. Each material's crystal and surface energy, and an insulator's band edges, were calculated once beforehand, and aren't among this design's timed runs.", "check_against_measurements": {"summary": "The work of adhesion was compared with published wetting, mostly read at second hand (Harding 1970, Ogino 1973, Li 1992, Gladkikh 2015, and others). Nearly all is of liquid drops, whose works were divided by 0.78, the median ratio of the liquids' measured tensions to the calculated surface energies. On 46 pairs, changes were 0.73 J/m² off, against 0.84 for predicting none, but changes of substrate alone were no better than predicting none, and Fe, Co and Ni on silica came out about 1 J/m² too low. So the least change is supported only for a change of metal. A single contact angle, fitted to all pairs, does better, at 0.60. Pairs that reacted in the laboratory were left out, though some are allowed here, such as Ti on MgO. The angle was not scored, and the height and the barrier are unchecked. Three pairs that were found later, on Y₂O₃ and BaTiO₃, were missed by 0.4 to 0.6 J/m², and leave those figures nearly as they are. Only 16 of the listed crystals were compared, so the rest are unchecked, as are films of Sb, Bi and compounds.", "properties": {"work of adhesion": {"bar": "missed, with an error in a change of 0.73 J/m² where at most 0.45 was allowed, and 73% of signs right where 80% were needed", "least_change_taken_as_resolved": "0.8 J/m²"}}, "failed": {"a work of adhesion's change between two substrates": "an error in a change of 0.68 J/m², against a bar of 0.45 and 0.60 for predicting no change"}}, "known_limit": "The work to part is the strained film's, while the metal's surface energy is the unstrained one. The contact angle, the cap on the work of adhesion and any interface energy therefore mix the two, and may be biased where the strain changes the film's area by over 5%, as it does in this cell. The size of that bias wasn't calculated.", "warnings": ["The film is perfectly ordered, and none of its elements is let gather at a face. Its contact angle is only formal."], "work_of_adhesion_J_per_m2": 2.15, "work_to_part_J_per_m2": 2.15, "work_to_part_before_sides_relax_J_per_m2": 3.31, "work_to_part_by_PET_MAD_J_per_m2": 1.88, "given_back_as_sides_relax_J_per_m2": {"film": 0.31, "ceramic": 0.86}, "contact_angle_degrees": 87, "metal_surface_energy_J_per_m2": 2.05, "ceramic_surface_energy_mean_of_both_faces_J_per_m2": 1.82, "first_layer_above_highest_ceramic_atom_angstrom": 1.37, "first_layer_to_nearest_ceramic_atom": {"Al–O": {"least_angstrom": 1.91, "mean_angstrom": 2.37, "film_atoms": 7, "film_atoms_near_the_least": 4, "near_means_within_angstrom": 0.35}, "Al–Zr": {"least_angstrom": 2.78, "mean_angstrom": 3.0, "film_atoms": 7, "film_atoms_near_the_least": 5, "near_means_within_angstrom": 0.35}, "Ti–O": {"least_angstrom": 1.91, "mean_angstrom": 2.07, "film_atoms": 7, "film_atoms_near_the_least": 7, "near_means_within_angstrom": 0.35}, "Ti–Zr": {"least_angstrom": 2.88, "mean_angstrom": 3.08, "film_atoms": 7, "film_atoms_near_the_least": 7, "near_means_within_angstrom": 0.35}}, "in_the_top_angstrom_of_a_cell_of_the_bare_face": "2 O and 1 Zr", "area_angstrom2": 102.9, "film_principal_strains": [0.0307, 0.0307], "angle_as_laid_between_film_shortest_in_plane_bond_and_face_shortest_repeat_degrees": 0.0, "k_mesh": [5, 2, 1], "electron_barrier_with_HSE06_edges_eV": 1.12, "ceramic_HSE06_gap_on_its_mesh_eV": 5.52, "barrier_range_over_the_middle_atoms_eV": 0.37, "barrier_definition": "The bulk's HSE06 conduction edge, lined up on the electrostatic potential at the slab's middle atoms, less the slab's r²SCAN+rVV10 Fermi level. The range is the span of those atoms' line-ups. That span is between single sites of a thin, relaxed slab, and isn't the mean's error. In 173 test designs the innermost atoms alone moved the mean by at most about 0.25 eV.", "bulk_HSE06_and_r2SCAN_edges_seconds_on_16_CPUs": 137, "crystals": ["ZrO₂ is indexed in Pca21, with a = 5.271 Å, b = 5.061 Å, c = 5.084 Å, as DFT relaxed it. It started from the Materials Project's entry mp-556605, which PET-MAD relaxed first.", "TiAl is indexed in P4/mmm, with a = 2.806 Å, c = 4.057 Å, as DFT relaxed it. It started from the Materials Project's entry mp-1953, which PET-MAD relaxed first."], "structure_relaxed_by_PET_MAD": {"cell_angstrom": [[0.0, 5.084, 0.0], [-20.245, 0.0, 0.0], [0.0, 0.0, 29.569]], "elements": ["O", "O", "O", "O", "O", "O", "O", "O", "Zr", "Zr", "Zr", "Zr", "Zr", "Zr", "Zr", "Zr", "O", "O", "O", "O", "O", "O", "O", "O", "O", "O", "O", "O", "O", "O", "O", "O", "Zr", "Zr", "Zr", "Zr", "Zr", "Zr", "Zr", "Zr", "O", "O", "O", "O", "O", "O", "O", "O", "O", "O", "O", "O", "O", "O", "O", "O", "Zr", "Zr", "Zr", "Zr", "Zr", "Zr", "Zr", "Zr", "O", "O", "O", "O", "O", "O", "O", "O", "O", "O", "O", "O", "O", "O", "O", "O", "Zr", "Zr", "Zr", "Zr", "Zr", "Zr", "Zr", "Zr", "O", "O", "O", "O", "O", "O", "O", "O", "Ti", "Ti", "Ti", "Ti", "Ti", "Ti", "Ti", "Al", "Al", "Al", "Al", "Al", "Al", "Al", "Ti", "Ti", "Ti", "Ti", "Ti", "Ti", "Ti", "Al", "Al", "Al", "Al", "Al", "Al", "Al", "Ti", "Ti", "Ti", "Ti", "Ti", "Ti", "Ti", "Al", "Al", "Al", "Al", "Al", "Al", "Al", "Ti", "Ti", "Ti", "Ti", "Ti", "Ti", "Ti", "Al", "Al", "Al", "Al", "Al", "Al", "Al"], "positions_angstrom": [[-10.093, 1.287, 5.5], [-5.031, 1.287, 5.5], [-20.215, 1.287, 5.5], [-15.154, 1.287, 5.5], [-12.684, 4.002, 5.714], [-7.622, 4.002, 5.714], [-2.561, 4.002, 5.714], [-17.745, 4.002, 5.714], [-13.97, 2.564, 6.45], [-8.908, 2.564, 6.45], [-3.847, 2.564, 6.45], [-19.031, 2.564, 6.45], [-11.346, 0.098, 6.616], [-6.284, 0.098, 6.616], [-1.223, 0.098, 6.616], [-16.407, 0.098, 6.616], [-12.431, 1.661, 7.29], [-7.37, 1.661, 7.29], [-2.308, 1.661, 7.29], [-17.492, 1.661, 7.29], [-15.071, 3.856, 7.591], [-10.01, 3.856, 7.591], [-4.948, 3.856, 7.591], [-20.132, 3.856, 7.591], [-15.068, 1.322, 8.09], [-10.007, 1.322, 8.09], [-4.946, 1.322, 8.09], [-20.13, 1.322, 8.09], [-12.39, 4.3, 8.458], [-7.329, 4.3, 8.458], [-2.267, 4.3, 8.458], [-17.451, 4.3, 8.458], [-11.341, 2.582, 9.055], [-6.279, 2.582, 9.055], [-1.218, 2.582, 9.055], [-16.402, 2.582, 9.055], [-14.02, 0.035, 9.337], [-8.959, 0.035, 9.337], [-3.898, 0.035, 9.337], [-19.082, 0.035, 9.337], [-13.007, 1.831, 9.902], [-7.946, 1.831, 9.902], [-2.884, 1.831, 9.902], [-18.069, 1.831, 9.902], [-10.316, 3.814, 10.425], [-5.254, 3.814, 10.425], [-0.193, 3.814, 10.425], [-15.377, 3.814, 10.425], [-10.316, 1.271, 10.615], [-5.254, 1.271, 10.615], [-0.193, 1.271, 10.615], [-15.377, 1.271, 10.615], [-13.004, 4.377, 11.179], [-7.931, 4.344, 11.158], [-2.858, 4.364, 11.17], [-18.071, 4.365, 11.178], [-13.995, 2.538, 11.654], [-8.969, 2.551, 11.662], [-3.896, 2.544, 11.639], [-19.086, 2.553, 11.653], [-11.313, 0.04, 11.98], [-6.244, 0.003, 11.959], [-1.181, 0.02, 11.985], [-16.365, 0.03, 11.96], [-12.302, 1.848, 12.529], [-7.283, 1.771, 12.532], [-2.202, 1.823, 12.536], [-17.426, 1.819, 12.554], [-15.027, 3.826, 13.023], [-9.972, 3.847, 13.026], [-4.874, 3.826, 13.017], [-20.086, 3.824, 13.065], [-15.053, 1.251, 13.286], [-9.965, 1.304, 13.363], [-4.84, 1.265, 13.29], [-20.052, 1.278, 13.386], [-12.272, 4.427, 13.888], [-7.231, 4.343, 13.828], [-2.155, 4.453, 13.899], [-17.354, 4.429, 13.897], [-11.36, 2.62, 14.35], [-6.215, 2.536, 14.221], [-1.267, 2.579, 14.247], [-16.397, 2.601, 14.222], [-14.024, -0.029, 14.588], [-8.921, 0.004, 14.557], [-3.904, 0.012, 14.672], [-19.088, -0.026, 14.666], [-13.154, 1.822, 14.978], [-7.807, 1.742, 15.186], [-2.879, 1.944, 15.361], [-17.885, 1.859, 15.4], [-9.842, 3.537, 15.707], [-5.152, 3.646, 15.643], [-20.35, 3.479, 15.805], [-15.117, 3.455, 15.785], [-16.312, 7.278, 17.12], [-19.125, 7.224, 17.01], [-21.964, 7.275, 17.141], [-24.702, 7.227, 16.952], [-27.845, 6.79, 17.057], [-30.74, 7.304, 17.231], [-33.613, 7.229, 16.853], [-14.931, 4.721, 17.282], [-17.72, 4.708, 17.41], [-20.533, 4.772, 17.242], [-23.312, 4.734, 17.471], [-26.08, 4.68, 17.113], [-29.485, 4.65, 17.319], [-32.291, 4.698, 17.255], [-16.25, 3.757, 19.506], [-19.127, 3.729, 19.516], [-21.949, 3.771, 19.53], [-24.875, 3.722, 19.475], [-27.772, 3.761, 19.327], [-30.76, 3.758, 19.497], [-33.649, 3.719, 19.487], [-14.805, 6.322, 19.446], [-17.704, 6.33, 19.457], [-20.536, 6.33, 19.461], [-23.431, 6.35, 19.474], [-26.297, 6.288, 19.408], [-29.252, 6.312, 19.484], [-32.219, 6.296, 19.43], [-16.235, 5.398, 21.762], [-19.127, 5.398, 21.762], [-22.019, 5.398, 21.762], [-24.911, 5.398, 21.762], [-27.804, 5.398, 21.762], [-30.696, 5.398, 21.762], [-33.588, 5.398, 21.762], [-14.789, 7.94, 21.762], [-17.681, 7.94, 21.762], [-20.573, 7.94, 21.762], [-23.465, 7.94, 21.762], [-26.358, 7.94, 21.762], [-29.25, 7.94, 21.762], [-32.142, 7.94, 21.762], [-16.235, 7.044, 24.07], [-19.127, 7.044, 24.07], [-22.019, 7.044, 24.07], [-24.911, 7.044, 24.07], [-27.804, 7.044, 24.07], [-30.696, 7.044, 24.07], [-33.588, 7.044, 24.07], [-14.789, 4.502, 24.07], [-17.681, 4.502, 24.07], [-20.573, 4.502, 24.07], [-23.465, 4.502, 24.07], [-26.358, 4.502, 24.07], [-29.25, 4.502, 24.07], [-32.142, 4.502, 24.07]]}, "structure_relaxed_by_DFT": {"cell_angstrom": [[0.0, 5.084, 0.0], [-20.245, 0.0, 0.0], [0.0, 0.0, 29.569]], "elements": ["O", "O", "O", "O", "O", "O", "O", "O", "Zr", "Zr", "Zr", "Zr", "Zr", "Zr", "Zr", "Zr", "O", "O", "O", "O", "O", "O", "O", "O", "O", "O", "O", "O", "O", "O", "O", "O", "Zr", "Zr", "Zr", "Zr", "Zr", "Zr", "Zr", "Zr", "O", "O", "O", "O", "O", "O", "O", "O", "O", "O", "O", "O", "O", "O", "O", "O", "Zr", "Zr", "Zr", "Zr", "Zr", "Zr", "Zr", "Zr", "O", "O", "O", "O", "O", "O", "O", "O", "O", "O", "O", "O", "O", "O", "O", "O", "Zr", "Zr", "Zr", "Zr", "Zr", "Zr", "Zr", "Zr", "O", "O", "O", "O", "O", "O", "O", "O", "Ti", "Ti", "Ti", "Ti", "Ti", "Ti", "Ti", "Al", "Al", "Al", "Al", "Al", "Al", "Al", "Ti", "Ti", "Ti", "Ti", "Ti", "Ti", "Ti", "Al", "Al", "Al", "Al", "Al", "Al", "Al", "Ti", "Ti", "Ti", "Ti", "Ti", "Ti", "Ti", "Al", "Al", "Al", "Al", "Al", "Al", "Al", "Ti", "Ti", "Ti", "Ti", "Ti", "Ti", "Ti", "Al", "Al", "Al", "Al", "Al", "Al", "Al"], "positions_angstrom": [[-10.093, 1.287, 5.5], [-5.031, 1.287, 5.5], [-20.215, 1.287, 5.5], [-15.154, 1.287, 5.5], [-12.684, 4.002, 5.714], [-7.622, 4.002, 5.714], [-2.561, 4.002, 5.714], [-17.745, 4.002, 5.714], [-13.97, 2.564, 6.45], [-8.908, 2.564, 6.45], [-3.847, 2.564, 6.45], [-19.031, 2.564, 6.45], [-11.346, 0.098, 6.616], [-6.284, 0.098, 6.616], [-1.223, 0.098, 6.616], [-16.407, 0.098, 6.616], [-12.431, 1.661, 7.29], [-7.37, 1.661, 7.29], [-2.308, 1.661, 7.29], [-17.492, 1.661, 7.29], [-15.071, 3.856, 7.591], [-10.01, 3.856, 7.591], [-4.948, 3.856, 7.591], [-20.132, 3.856, 7.591], [-15.068, 1.322, 8.09], [-10.007, 1.322, 8.09], [-4.946, 1.322, 8.09], [-20.13, 1.322, 8.09], [-12.39, 4.3, 8.458], [-7.329, 4.3, 8.458], [-2.267, 4.3, 8.458], [-17.451, 4.3, 8.458], [-11.341, 2.582, 9.055], [-6.279, 2.582, 9.055], [-1.218, 2.582, 9.055], [-16.402, 2.582, 9.055], [-14.02, 0.035, 9.337], [-8.959, 0.035, 9.337], [-3.898, 0.035, 9.337], [-19.082, 0.035, 9.337], [-13.007, 1.831, 9.902], [-7.946, 1.831, 9.902], [-2.884, 1.831, 9.902], [-18.069, 1.831, 9.902], [-10.316, 3.814, 10.425], [-5.254, 3.814, 10.425], [-0.193, 3.814, 10.425], [-15.377, 3.814, 10.425], [-10.316, 1.271, 10.615], [-5.254, 1.271, 10.615], [-0.193, 1.271, 10.615], [-15.377, 1.271, 10.615], [-13.008, 4.387, 11.147], [-7.932, 4.356, 11.132], [-2.863, 4.381, 11.143], [-18.072, 4.377, 11.142], [-14.004, 2.542, 11.682], [-8.978, 2.56, 11.694], [-3.906, 2.554, 11.667], [-19.093, 2.557, 11.679], [-11.322, 0.051, 12.002], [-6.249, 0.006, 11.989], [-1.188, 0.029, 12.01], [-16.376, 0.032, 11.98], [-12.318, 1.856, 12.509], [-7.288, 1.785, 12.522], [-2.205, 1.851, 12.54], [-17.423, 1.834, 12.546], [-15.007, 3.834, 13.016], [-9.948, 3.874, 13.012], [-4.854, 3.841, 13.009], [-20.066, 3.847, 13.038], [-15.069, 1.264, 13.287], [-9.988, 1.33, 13.359], [-4.852, 1.282, 13.281], [-20.055, 1.304, 13.346], [-12.26, 4.443, 13.85], [-7.199, 4.374, 13.825], [-2.12, 4.484, 13.894], [-17.331, 4.428, 13.854], [-11.354, 2.654, 14.386], [-6.206, 2.546, 14.26], [-1.218, 2.594, 14.264], [-16.389, 2.612, 14.263], [-14.008, -0.016, 14.581], [-8.898, 0.047, 14.545], [-3.873, 0.067, 14.672], [-19.045, 0.024, 14.673], [-13.15, 1.814, 14.964], [-7.838, 1.772, 15.156], [-2.863, 1.948, 15.356], [-17.929, 1.795, 15.355], [-9.81, 3.56, 15.703], [-5.13, 3.705, 15.632], [-20.298, 3.585, 15.743], [-15.109, 3.508, 15.781], [-16.362, 7.32, 17.117], [-19.201, 7.26, 16.963], [-22.049, 7.207, 17.156], [-24.805, 7.232, 16.96], [-27.834, 6.811, 17.048], [-30.757, 7.309, 17.206], [-33.641, 7.222, 16.842], [-14.979, 4.762, 17.243], [-17.786, 4.715, 17.377], [-20.57, 4.779, 17.212], [-23.371, 4.73, 17.449], [-26.111, 4.674, 17.105], [-29.503, 4.65, 17.256], [-32.33, 4.717, 17.226], [-16.294, 3.804, 19.478], [-19.176, 3.723, 19.493], [-21.992, 3.793, 19.51], [-24.922, 3.711, 19.458], [-27.809, 3.78, 19.287], [-30.799, 3.808, 19.45], [-33.693, 3.772, 19.461], [-14.845, 6.358, 19.419], [-17.743, 6.344, 19.424], [-20.576, 6.338, 19.436], [-23.478, 6.35, 19.455], [-26.34, 6.29, 19.391], [-29.277, 6.326, 19.439], [-32.248, 6.329, 19.398], [-16.267, 5.412, 21.72], [-19.16, 5.412, 21.72], [-22.052, 5.412, 21.72], [-24.944, 5.412, 21.72], [-27.836, 5.412, 21.72], [-30.728, 5.412, 21.72], [-33.62, 5.412, 21.72], [-14.821, 7.954, 21.72], [-17.713, 7.954, 21.72], [-20.606, 7.954, 21.72], [-23.498, 7.954, 21.72], [-26.39, 7.954, 21.72], [-29.282, 7.954, 21.72], [-32.174, 7.954, 21.72], [-16.267, 7.058, 24.028], [-19.16, 7.058, 24.028], [-22.052, 7.058, 24.028], [-24.944, 7.058, 24.028], [-27.836, 7.058, 24.028], [-30.728, 7.058, 24.028], [-33.62, 7.058, 24.028], [-14.821, 4.515, 24.028], [-17.713, 4.515, 24.028], [-20.606, 4.515, 24.028], [-23.498, 4.515, 24.028], [-26.39, 4.515, 24.028], [-29.282, 4.515, 24.028], [-32.174, 4.515, 24.028]]}, "notes_on_the_results": {"warnings": ["The ceramic's top, from which the height is taken, is at its highest O, and 0.25 Å above the bare face's. Of the atoms in its outer 1 Å, 4 of 8 O have risen by 0.10 to 0.25 Å and 2 of 8 O have sunk by 0.16 to 0.36 Å. The rest have kept their heights within 0.1 Å."]}, "run_times": ["search of a film's placings with PET-MAD (152 atoms): 243 s on 16 vCPUs (AMD EPYC).", "r²SCAN+rVV10 relaxation of a slab, 5 runs (56 to 152 atoms): 76 to 1,445 s each on 16 vCPUs (AMD EPYC, Intel Xeon).", "r²SCAN+rVV10 levels of a slab (152 atoms): 106 s on 16 vCPUs (AMD EPYC)."]}